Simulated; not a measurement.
{"series": "Capture at the levels of N_O–N_O in crystalline InGaZnO₄, with Ga and Zn ordered in rows", "what_changes": "the charge", "about": "These values are gathered from the members' own records, and the series may have further members that aren't given here. A pair of members is compared in the methods that have both. The methods disagree on it if two put it in opposite orders, each by more than any stated margin, and it's otherwise too close to tell if one is within that margin. Signs are counted likewise. A percentage is null where the mean size is within the margin. Agreement between methods doesn't show that they're right.", "quantities": [{"quantity": "the level above the valence band, in eV", "methods_and_checks": ["DFT, in supercells of 120 to 224 sites, with the screened hybrid HSE06, r²SCAN with 1/ε∞ of exact exchange (DD-r²SCAN), the middle-range hybrid HISS and plain r²SCAN. Each has its own band edges and its own curves, along the line between the two charges' minima. A small v is a vacancy. HSE06's levels passed their lab check, missing 55 measured ones, mostly in Si, Ge and GaN, by 0.13 eV on average (10% of the gap), while HISS's and r²SCAN's failed it. HSE06's differences within a host missed by 0.14 eV, nearly their own mean size, its only three in oxides were about 0.4 eV too shallow, and no gate oxide or silicon nitride was checked."], "members": [{"member": "(+3/+2)", "note": "It lies on site 1 of O's 4 kinds (2 Ga and 2 Zn at a mean 1.99 Å in the crystal) and site 2 of O's 4 kinds (1 Ga and 3 In at a mean 2.15 Å in the crystal). Its own record has further notes. In N_O–N_O(+3), N has left its site.", "HSE06": 1.91, "DD-r²SCAN": 2.41, "HISS": 2.48, "r²SCAN": 0.94}, {"member": "(0/-1)", "note": "It lies on site 3 of O's 4 kinds (2 Ga and 2 Zn at a mean 2.03 Å in the crystal) and site 3 of O's 4 kinds (2 Ga and 2 Zn at a mean 2.03 Å in the crystal). 0 is never the stable charge. Its own record has further notes.", "HSE06": 2.11, "DD-r²SCAN": 2.83, "HISS": 2.77, "r²SCAN": 1.26}, {"member": "(-1/-2)", "note": "It lies on site 3 of O's 4 kinds (2 Ga and 2 Zn at a mean 2.03 Å in the crystal) and site 3 of O's 4 kinds (2 Ga and 2 Zn at a mean 2.03 Å in the crystal). Its own record has further notes.", "HSE06": 2.34, "DD-r²SCAN": 3.06, "HISS": 3.01, "r²SCAN": 1.49}], "agreement": {"margin": 0.03, "all methods": {"on_each_member's_sign": {"disagree": 0}, "on_each_pair's_order": {"disagree": 0}}, "DD-r²SCAN against HSE06": {"on_each_member's_sign": {"disagree": 0}, "on_each_pair's_order": {"disagree": 0}, "mean_difference": 0.647, "mean_absolute_difference_as_percent_of_the_mean_size": 30.5, "mean_absolute_difference_in_changes_between_members_as_percent_of_their_mean_size": 51.2}, "HISS against HSE06": {"on_each_member's_sign": {"disagree": 0}, "on_each_pair's_order": {"disagree": 0}, "mean_difference": 0.633, "mean_absolute_difference_as_percent_of_the_mean_size": 29.9, "mean_absolute_difference_in_changes_between_members_as_percent_of_their_mean_size": 23.3}, "r²SCAN against HSE06": {"on_each_member's_sign": {"disagree": 0}, "on_each_pair's_order": {"disagree": 0}, "mean_difference": -0.89, "mean_absolute_difference_as_percent_of_the_mean_size": 42.0, "mean_absolute_difference_in_changes_between_members_as_percent_of_their_mean_size": 27.9}}}, {"quantity": "the mean of the two charges' relaxation energies, in eV", "methods_and_checks": ["DFT, in supercells of 120 to 224 sites, with the screened hybrid HSE06, r²SCAN with 1/ε∞ of exact exchange (DD-r²SCAN), the middle-range hybrid HISS and plain r²SCAN. Each has its own band edges and its own curves, along the line between the two charges' minima. A small v is a vacancy. These missed their lab check: 20 in HSE06, mostly in GaN, were too large by 0.17 eV on average (53% of their mean), as an offset and not a factor, though changes within a host were good to 28%."], "members": [{"member": "(+3/+2)", "note": "It lies on site 1 of O's 4 kinds (2 Ga and 2 Zn at a mean 1.99 Å in the crystal) and site 2 of O's 4 kinds (1 Ga and 3 In at a mean 2.15 Å in the crystal). Its own record has further notes. In N_O–N_O(+3), N has left its site. HSE06's and r²SCAN's rest on an extended curve.", "HSE06": 1.52, "DD-r²SCAN": 1.61, "HISS": 1.69, "r²SCAN": 1.23}, {"member": "(0/-1)", "note": "It lies on site 3 of O's 4 kinds (2 Ga and 2 Zn at a mean 2.03 Å in the crystal) and site 3 of O's 4 kinds (2 Ga and 2 Zn at a mean 2.03 Å in the crystal). 0 is never the stable charge. Its own record has further notes.", "HSE06": 1.07, "DD-r²SCAN": 1.22, "HISS": 1.3, "r²SCAN": 0.79}, {"member": "(-1/-2)", "note": "It lies on site 3 of O's 4 kinds (2 Ga and 2 Zn at a mean 2.03 Å in the crystal) and site 3 of O's 4 kinds (2 Ga and 2 Zn at a mean 2.03 Å in the crystal). Its own record has further notes.", "HSE06": 1.17, "DD-r²SCAN": 1.31, "HISS": 1.4, "r²SCAN": 0.85}], "agreement": {"margin": 0.03, "all methods": {"on_each_member's_sign": {"disagree": 0}, "on_each_pair's_order": {"disagree": 0}}, "DD-r²SCAN against HSE06": {"on_each_member's_sign": {"disagree": 0}, "on_each_pair's_order": {"disagree": 0}, "mean_difference": 0.127, "mean_absolute_difference_as_percent_of_the_mean_size": 10.1, "mean_absolute_difference_in_changes_between_members_as_percent_of_their_mean_size": 13.3}, "HISS against HSE06": {"on_each_member's_sign": {"disagree": 0}, "on_each_pair's_order": {"disagree": 0}, "mean_difference": 0.21, "mean_absolute_difference_as_percent_of_the_mean_size": 16.8, "mean_absolute_difference_in_changes_between_members_as_percent_of_their_mean_size": 13.3}, "r²SCAN against HSE06": {"on_each_member's_sign": {"disagree": 0}, "on_each_pair's_order": {"disagree": 0}, "mean_difference": -0.297, "mean_absolute_difference_as_percent_of_the_mean_size": 23.7, "mean_absolute_difference_in_changes_between_members_as_percent_of_their_mean_size": 8.9}}}, {"quantity": "the classical barrier to capturing an electron, in eV, where the level is in the gap and the curves give one under 2.5", "methods_and_checks": ["DFT, in supercells of 120 to 224 sites, with the screened hybrid HSE06, r²SCAN with 1/ε∞ of exact exchange (DD-r²SCAN), the middle-range hybrid HISS and plain r²SCAN. Each has its own band edges and its own curves, along the line between the two charges' minima. A small v is a vacancy. These missed their lab check: half of 16 in HSE06 were 0.12 to 2.3 eV where the measured activation energy is under 0.09, so a high one doesn't show that the real capture is slow."], "members": [{"member": "(+3/+2)", "note": "It lies on site 1 of O's 4 kinds (2 Ga and 2 Zn at a mean 1.99 Å in the crystal) and site 2 of O's 4 kinds (1 Ga and 3 In at a mean 2.15 Å in the crystal). Its own record has further notes. In N_O–N_O(+3), N has left its site. HSE06's, DD-r²SCAN's and r²SCAN's rest on an extended curve.", "HSE06": 0.03, "DD-r²SCAN": 0.0, "HISS": 0.0, "r²SCAN": 0.04}, {"member": "(0/-1)", "note": "It lies on site 3 of O's 4 kinds (2 Ga and 2 Zn at a mean 2.03 Å in the crystal) and site 3 of O's 4 kinds (2 Ga and 2 Zn at a mean 2.03 Å in the crystal). 0 is never the stable charge. Its own record has further notes. HSE06's rests on an extended curve.", "HSE06": 0.01, "DD-r²SCAN": 0.0, "HISS": 0.0, "r²SCAN": 0.03}, {"member": "(-1/-2)", "note": "It lies on site 3 of O's 4 kinds (2 Ga and 2 Zn at a mean 2.03 Å in the crystal) and site 3 of O's 4 kinds (2 Ga and 2 Zn at a mean 2.03 Å in the crystal). Its own record has further notes.", "HSE06": 0.08, "DD-r²SCAN": 0.03, "HISS": 0.04}]}, {"quantity": "the classical barrier to capturing a hole, in eV, where the level is in the gap and the curves give one under 2.5", "methods_and_checks": ["DFT, in supercells of 120 to 224 sites, with the screened hybrid HSE06, r²SCAN with 1/ε∞ of exact exchange (DD-r²SCAN), the middle-range hybrid HISS and plain r²SCAN. Each has its own band edges and its own curves, along the line between the two charges' minima. A small v is a vacancy. These missed their lab check: half of 16 in HSE06 were 0.12 to 2.3 eV where the measured activation energy is under 0.09, so a high one doesn't show that the real capture is slow."], "members": [{"member": "(+3/+2)", "note": "It lies on site 1 of O's 4 kinds (2 Ga and 2 Zn at a mean 1.99 Å in the crystal) and site 2 of O's 4 kinds (1 Ga and 3 In at a mean 2.15 Å in the crystal). Its own record has further notes. In N_O–N_O(+3), N has left its site.", "HSE06": 0.03, "r²SCAN": 0.03}, {"member": "(0/-1)", "note": "It lies on site 3 of O's 4 kinds (2 Ga and 2 Zn at a mean 2.03 Å in the crystal) and site 3 of O's 4 kinds (2 Ga and 2 Zn at a mean 2.03 Å in the crystal). 0 is never the stable charge. Its own record has further notes. r²SCAN's rests on an extended curve."}, {"member": "(-1/-2)", "note": "It lies on site 3 of O's 4 kinds (2 Ga and 2 Zn at a mean 2.03 Å in the crystal) and site 3 of O's 4 kinds (2 Ga and 2 Zn at a mean 2.03 Å in the crystal). Its own record has further notes. HSE06's, DD-r²SCAN's and HISS's rest on an extended curve. In r²SCAN the carrier moves to other atoms on the way to the valence band, and the curves follow it."}]}]}